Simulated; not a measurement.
{"formula": "KLiUTe3", "space_group": "Cmcm", "property": "electric field gradients and quadrupole couplings", "method": {"name": "r²SCAN+rVV10", "program": "dft", "known_error": "In our tests on 74 crystals, none a known magnet or with a U, 83 quadrupole couplings lay typically 10% from the measured ones, but small ones can be far off, and in four salts with nearly degenerate d orbitals Fe's Mössbauer splittings were mostly 1.6 to 3 times too large."}, "notes": ["The gradients are for atoms at rest. Vzz is the tensor's principal value of largest size. A coupling is the size of eQVzz/h, for the isotope's tabulated quadrupole moment Q (Stone, IAEA, INDC(NDS)-0833, 2021). A site's number counts its element's sites in the structure's order.", "Spin–orbit coupling is left out, which can move the gradients at and beside U and Te. In our tests it moved some heavy elements' by next to nothing, and Bi's in Bi₂Se₃ by over half.", "The gradients are those of the magnetic state, whose order, uneven filling of the orbitals or slight distortion can give a site a gradient or an asymmetry that the structure's symmetry forbids. Where it makes a site's atoms differ, the largest is given. An NQR line leaves out the hyperfine field of that order, which would split it.", "The remaining notes are on the crystal's structure and ground state.", "A partly filled 5f shell has several states in r²SCAN, and a calculation can end in one that is up to 0.1 eV per atom above the lowest, with another gap and another ranking of the magnetic orders.", "The ground state's moments on uranium are the spins alone, without the orbital moments that spin–orbit coupling brings. The real moments on uranium, and their order, may be quite different, or they may vanish.", "With moments on an open 5f shell, the gap in r²SCAN+rVV10 was typically one to two thirds of HSE06's in our tests, both without spin–orbit coupling, which may narrow them.", "With spin–orbit coupling a gap in r²SCAN+rVV10 is usually too narrow, so it needn't be nearer the real one than the gap without.", "r²SCAN+rVV10 can choose the wrong magnetic order, or give one to a crystal that really has none."], "caution": "Some of these results are doubtful; see the notes after them.", "structure": {"cell": {"a": 4.51, "b": 14.922, "c": 11.671}, "sites": [["K", "4c", 0, 0.2528, 0.25], ["Li", "4c", 0, 0.5351, 0.25], ["U", "4a", 0, 0, 0], ["Te", "4c", 0, 0.9336, 0.25], ["Te", "8f", 0, 0.3666, 0.5531]], "relaxed_in": "r²SCAN+rVV10", "starting_structure": "a calculated one from the Open Quantum Materials Database"}, "values": {"sites": {"K": {"Vzz_1e21_V_per_m2": 0.198, "asymmetry": 0.33, "isotope": "39K", "quadrupole_coupling_size_MHz": 0.288, "highest_NQR_line_MHz": 0.147}, "Li": {"Vzz_1e21_V_per_m2": -0.03, "asymmetry": 0.84, "Vzz_axis": "along c", "isotope": "7Li", "quadrupole_coupling_size_MHz": 0.029, "highest_NQR_line_MHz": 0.016}, "U": {"Vzz_1e21_V_per_m2": null}, "Te1": {"Vzz_1e21_V_per_m2": -2.02, "asymmetry": 0.44}, "Te2": {"Vzz_1e21_V_per_m2": -1.99, "asymmetry": 0.34}}}, "ground_state": {"method": "r²SCAN+rVV10", "program": "dft", "energy_above_hull_meV_per_atom": 11, "magnetic_order": "antiferromagnetic"}, "notes_on_the_results": {"notes": ["In 10²¹ V/m², Vzz comes out as +6.19 (asymmetry 0.79) at U. That isn't given as a value, since the f shell may be partly filled, and this calculation can't be relied on for which of its orbitals are filled.", "Where the asymmetry is near 1, Vzz's sign and axis say little.", "The remaining notes are on the crystal's structure and ground state.", "The ground state's band edges weren't searched for again with spin–orbit coupling, so its gap with that may be too wide."]}, "run_times": {"this_property": ["r²SCAN+rVV10 single point with electric field gradients, with its SCF unconverged, 2 runs (24 atoms, 144 k-points, spin-polarised): 18 to 35 min each on 16 vCPUs (Intel Xeon).", "r²SCAN+rVV10 single point with electric field gradients (24 atoms, 144 k-points, spin-polarised): 25 min on 32 vCPUs (Intel Xeon).", "Together these used 27 vCPU-hours."]}}